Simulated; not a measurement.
{"formula": "Na6Hg3F14", "space_group": "P3", "property": "Bader charges", "method": {"name": "r²SCAN, with Bader's analysis of the density", "program": "our DFT code", "known_error": "In our tests on over 100 crystals, our DFT code's and VASP's mean charges of an element differed by 0.01 e in the median, and by about 0.3 e at most, in perchlorates, where our DFT code's match a calculation with all the electrons."}, "notes": ["Sites are numbered by element in the order of the structure's list, and are given only where an element's atoms differ by 0.05 e or more.", "A Bader charge is not an oxidation state: in a salt it's usually smaller, and in an alloy it also counts how the atoms share the space.", "Our own script averages the atoms' charges, and gives any maximum of the density on a bond between two like atoms of a non-metal or metalloid to those atoms.", "The values leave out spin–orbit coupling.", "The remaining notes are on the crystal's structure and ground state.", "r²SCAN can choose the wrong magnetic order, or give one to a crystal that really has none."], "caution": "The crystal's structure or ground state is in some doubt; see the notes after the results.", "values": {"mean_charges_e": {"Na": 0.91, "Hg": 1.42, "F": -0.69}, "charges_of_unlike_sites_e": {"Hg1": 1.24, "Hg2": 1.23, "Hg3": 1.8, "F1": -0.72, "F2": -0.71, "F3": -0.77, "F4": -0.77, "F5": -0.6, "F6": -0.62}, "mean_basin_volumes_Å3": {"Na": 8.2, "Hg": 19.8, "F": 16.8}}, "structure": {"cell": {"a": 8.369, "c": 5.723}, "sites": [["Na", "3d", 0.0571, 0.4565, 0], ["Na", "3d", 0.2385, 0.2213, 0.4917], ["Hg", "1a", 0, 0, 0.0232], ["Hg", "1b", "1/3", "2/3", 0.5368], ["Hg", "1c", "2/3", "1/3", 0.5135], ["F", "1a", 0, 0, 0.6616], ["F", "1b", "1/3", "2/3", 0.1739], ["F", "3d", 0.0284, 0.2271, 0.2515], ["F", "3d", 0.1557, 0.7254, 0.7709], ["F", "3d", 0.4383, 0.1705, 0.7223], ["F", "3d", 0.5024, 0.3994, 0.3072]], "relaxed_in": "r²SCAN", "starting_structure": "a calculated one from the Alexandria database"}, "ground_state": {"method": "r²SCAN", "program": "our DFT code", "energy_above_hull_meV_per_atom": 78, "magnetic_order": "ferromagnetic", "kind_of_order_is_decided_in_this_method": false}, "notes_on_the_results": {"notes": ["The remaining notes are on the crystal's structure and ground state.", "The magnetic order is undecided, since the lowest states are too close to rank with confidence.", "At its size, the gap in r²SCAN is typically 20 to 40% too narrow, by our tests, and can be under half the real one."]}, "run_times": {"this_property": ["Our DFT code, r²SCAN single point with Bader charges (23 atoms, 144 k-points, spin-polarised): 64 s on 16 vCPUs (Intel Xeon)."]}}